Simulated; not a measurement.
{"formula": "Fe13Ir3", "space_group": "Amm2", "property": "plasma frequency and Fermi velocity", "method": {"name": "r²SCAN", "program": "The DFT code and BoltzTraP2 26.3.1", "known_error": "In our tests on 28 metals, its plasma frequencies missed the measured ones by 13% in the median and were mostly too high, most of all in the magnets Fe and FeSn, at 1.7 and 2.6 times the measured."}, "notes": ["BoltzTraP2 interpolated the bands from 1136 irreducible k-points. The sums over the Fermi surface are at 300 K, without spin–orbit coupling. The plasma frequency is Drude's, unscreened. All electrons are taken to have one mean free path λ, which isn't calculated. Correlations that make electrons heavier are left out.", "These are the figures of the magnetic order that is given, and can change much with that order.", "The remaining notes are on the crystal's structure and ground state.", "r²SCAN puts the magnetic metals Cr, Fe and Co too low in energy beside many of their compounds, so one that has been made can seem unstable, most of all where that element is among its competing phases.", "The magnetic orders were compared without spin–orbit coupling, which is strong on Ir, and can change which is lowest.", "r²SCAN can give a metal moments that are too large, or that the real one lacks, and can choose the wrong order."], "caution": "The crystal's structure or ground state is in some doubt; see the notes after the results.", "structure": {"cell": {"a": 5.813, "b": 8.253, "c": 8.285}, "sites": [["Fe", "2a", 0, 0, -0.0006], ["Fe", "2a", 0, 0, 0.4904], ["Fe", "2b", 0.5, 0, 0], ["Fe", "4c", 0.2469, 0, 0.2401], ["Fe", "4d", 0, 0.2435, 0.2443], ["Fe", "4e", 0.5, 0.2459, 0.2429], ["Fe", "8f", 0.2473, 0.2479, 0.9938], ["Ir", "2b", 0.5, 0, 0.4835], ["Ir", "4c", 0.2469, 0, 0.748]], "relaxed_in": "r²SCAN", "starting_structure": "a calculated one from the Alexandria database"}, "values": {"plasma_frequency_eV": 4.05, "rms_fermi_velocity_1e5_m_per_s": 4.38, "resistivity_times_mean_free_path_1e-16_ohm_m2": 15.3, "lowest_plasma_frequency_eV": 3.95, "highest_plasma_frequency_eV": 4.16, "resistivity_times_mean_free_path_along_best_axis_1e-16_ohm_m2": 14.6, "resistivity_times_mean_free_path_along_worst_axis_1e-16_ohm_m2": 16.4, "spin_polarisation_of_current_percent": 37}, "ground_state": {"method": "r²SCAN", "program": "dft", "energy_above_hull_meV_per_atom": 31, "magnetic_order": "ferromagnetic"}, "notes_on_the_results": {"notes": ["The plasma frequency is 4.16 eV along b, 4.03 along a and 3.95 along c, with a root mean square of 4.05.", "The resistivity times λ is 14.6 × 10⁻¹⁶ Ω m² along a, 14.9 along c and 16.4 along b, with a harmonic mean of 15.3.", "The mean plasma frequency is 3.35 eV for the majority spin and 2.26 eV for the minority spin, which add in squares. In these sums the two spins have 0.21 and 0.19 states per eV and atom, with root-mean-square velocities of 4.99 and 3.57 × 10⁵ m/s. With one relaxation time, the current's spin polarisation is 37%, in favour of the majority spin.", "The remaining notes are on the crystal's structure and ground state.", "The crystal lies 31 meV per atom above another structure of this formula, one built by analogy in space group P4/mmm."]}, "run_times": {"this_property": ["r²SCAN single point with band energies, 15 runs (16 atoms, 432 k-points, spin-polarised): from 53 s (bands at 75 k-points) to 97 s (bands at 160 k-points) on 16 vCPUs (AMD EPYC), summing to 21 min.", "BoltzTraP2, band interpolation and Boltzmann transport, 4 runs (16 atoms, 34 bands): from 11 s (172 irreducible k-points) to 16 s (1,136 irreducible k-points) on 4 vCPUs (AMD EPYC), summing to 54 s.", "Together these used 5.7 vCPU-hours."]}}